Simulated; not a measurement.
{"formula": "RbLaSeS", "space_group": "R3m", "property": "relaxed structure and formation energy", "method": {"name": "r²SCAN+rVV10", "program": "dft"}, "notes": ["A learned potential took the relaxation's first steps, and DFT finished it. No distortion of lower symmetry was looked for, except any that an order of spins or orbitals brings, so the crystal may be unstable against one.", "The hull is built from a list of measured and predicted phases of these elements, in the same method. Most of those were relaxed by a learned potential and then loosely by DFT, which in a few left the potential's cell as it was.", "Our list of phases has no other structure of this formula, so none was compared.", "The gap in r²SCAN+rVV10 is typically 20 to 30% too narrow, by our tests."], "structure": {"cell": {"a": 4.366, "c": 23.225}, "sites": [["Rb", "3a", 0, 0, 0], ["La", "3a", 0, 0, 0.495], ["Se", "3a", 0, 0, 0.2333], ["S", "3a", 0, 0, 0.7647]], "relaxed_in": "r²SCAN+rVV10", "before_relaxation": {"source": "a calculated one from the Open Quantum Materials Database", "space_group": "R3m", "cell": {"a": 4.394, "c": 23.479}, "sites": [["Rb", "3a", 0, 0, 0], ["La", "3a", 0, 0, 0.4954], ["Se", "3a", 0, 0, 0.2333], ["S", "3a", 0, 0, 0.7668]]}}, "values": {"formation_energy_eV_per_atom": -2.135, "energy_above_hull_meV_per_atom": 4, "cohesive_energy_eV_per_atom": 4.84, "band_gap_eV": 2.68, "gap_is_direct": false, "least_direct_gap_eV": 2.96, "density_g_per_cm3": 4.36, "volume_Å3_per_atom": 31.95, "magnetic_order": "none", "dimensions_of_bonding": 3, "is_polar": true, "nearest_neighbours_Å": {"La–S": 2.92, "La–Se": 3.02, "Rb–S": 3.4}, "neighbours": {"Rb": "3 S at 3.40 Å and 3 Se at 3.43 Å [RbS₃Se₃ octahedron, angles 79 to 100°]", "La": "3 S at 2.92 Å and 3 Se at 3.02 Å [LaS₃Se₃ octahedron, angles 85 to 97°]", "Se": "3 La at 3.02 Å and 3 Rb at 3.43 Å", "S": "3 La at 2.92 Å and 3 Rb at 3.40 Å"}, "lowest_mixture_of_other_formulas": [{"formula": "RbLaS2", "space_group": "R-3m", "share_of_atoms": 0.5, "formation_energy_eV_per_atom": -2.191, "structure_is_from": "the Materials Project"}, {"formula": "RbLaSe2", "space_group": "R-3m", "share_of_atoms": 0.5, "formation_energy_eV_per_atom": -2.088, "structure_is_from": "the Materials Project"}], "energy_above_that_mixture_meV_per_atom": 4}, "notes_on_the_results": {"notes": ["Through its 3 Se and 3 S, La shares edges with 6 La. That count leaves out Rb.", "The formation energy is relative to bcc Rb, double hcp La, trigonal Se and orthorhombic S₈.", "No moments survive from a start with parallel spins.", "The band gap is indirect, from Γ to the zone-boundary point k = (0, 0.5, 1). The least direct gap lies at the zone-boundary point k = (0, 0.5, 1). Here k is in the reciprocal axes of the conventional cell."], "on_the_method": {"known_error": "On compounds with a large volume per atom in our tests, it missed measured formation enthalpies by 0.06 eV per atom and volumes by 1.7% on average. Its competing phases and elements may have used any of our builds. Put on one zero, their energies agreed within 0.13 meV per atom in nine of ten, but about one magnetic run in fifty ended in another state."}}, "run_times": {"relaxation_and_ground_state": ["The learned potential PET-MAD, first guess at the structure, which DFT may not use (4 atoms): 12 s on 4 vCPUs (AMD EPYC).", "r²SCAN+rVV10 single point, 2 runs (4 atoms): 8 s (338 k-points) and 10 s (81 k-points, spin-polarised) on 4 vCPUs (Intel Xeon).", "r²SCAN+rVV10 relaxation (4 atoms, 81 k-points, 5 steps): 9 s on 4 vCPUs (Intel Xeon).", "r²SCAN+rVV10 single point with band energies, 2 runs (4 atoms, 81 k-points): 5 s (bands at 8 k-points) and 8 s (bands at 69 k-points) on 4 vCPUs (Intel Xeon).", "Together these used 3.5 vCPU-minutes."]}}